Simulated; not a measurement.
{"formula": "La2YScS6", "space_group": "P2_1/c", "property": "refractive index and optical absorption", "method": {"name": "r²SCAN by independent particles, moved to HSE06's gap, without excitons, local fields, phonons or spin–orbit coupling", "program": "dft", "known_error": "In our tests on 54 crystals with direct gaps over 1.2 eV, it missed the refractive index measured below the gap by 3% on average, while Abbe numbers were about a quarter too high, and absorption near the edge was often only half the measured."}, "notes": ["r²SCAN misplaces the f levels of La, so the transitions from or to them are unreliable.", "The onsets share the error of HSE06's gap. In our tests on 150 semiconductors to which it gave 1 to 4 eV, HSE06 missed the measured gap by 0.3 eV on average, and was up to about 1 eV too narrow in ionic ones.", "The remaining notes are on the crystal's structure and ground state.", "The gap in r²SCAN is typically 20 to 30% too narrow, by our tests."], "structure": {"cell": {"a": 6.696, "b": 7.32, "c": 11.844, "beta": 123.84}, "sites": [["La", "4e", 0.2849, 0.0918, 0.7512], ["Y", "2a", 0, 0, 0], ["Sc", "2d", 0.5, 0, 0.5], ["S", "4e", 0.1272, 0.0435, 0.2576], ["S", "4e", 0.2519, 0.6831, 0.0639], ["S", "4e", 0.3914, 0.1943, 0.0655]], "relaxed_in": "r²SCAN", "starting_structure": "a calculated one from the Alexandria database"}, "values": {"refractive_index_at_long_wavelengths": 2.49, "electronic_permittivity": 6.2, "refractive_index_at_589_nm": 2.64, "refractive_index_at_589_nm_by_polarisation": {"nearly perpendicular to the ab plane": 2.61, "at 7° from a": 2.63, "along b": 2.69}, "birefringence_at_long_wavelengths": 0.058, "birefringence_at_589_nm": 0.073, "abbe_number": 12, "onset_of_direct_absorption_at_1_per_μm_eV": 3.27, "onset_above_band_gap_eV": 0.19, "onset_of_direct_absorption_at_10_per_μm_eV": 3.6, "direct_absorption_at_589_nm_per_μm": 0, "efficiency_of_an_ideal_solar_cell_0.5_μm_thick_by_direct_absorption_percent": 2.6}, "ground_state": {"method": "r²SCAN", "program": "dft", "energy_above_hull_meV_per_atom": 12, "magnetic_order": "none"}, "notes_on_the_results": {"notes": ["Every transition is moved up by 0.74 eV, which makes the least direct gap 3.08 eV, as in HSE06. That is also its band gap.", "The transition across r²SCAN's least direct gap, at Γ, is weak: its Kane energy 2|p|²/m is 0.32 eV, as a mean over polarisations. The first transition at that point whose mean Kane energy is 1 eV or more lies 0.90 eV higher.", "Some polarisation reaches 1 per μm at 3.15 eV, and at 3.39 eV all of them do, a spread of 0.25 eV. The first polarisation lies along b and the last perpendicular to the bc plane, 90° apart.", "Up to 10 eV, the mean ε₂, smoothed, has a peak of 9.4 at 4.7 eV.", "Sunlight (AM1.5G) offers 1.4 mA/cm² above the band gap of 3.08 eV, of which a film 500 nm thick on a mirror, with no reflection at its front, absorbs 1.0. With only the radiative loss of a perfect absorber with that gap, a film's efficiency would be 2.6%."]}, "run_times": {"this_property": ["HSE06 single point with band energies (20 atoms, 24 k-points, bands at 5 k-points): 30 s on 32 vCPUs (AMD EPYC).", "r²SCAN single point with independent-particle optics, 2 runs (20 atoms, 36 k-points): 33 s (1 k-point for the optics, 103 empty bands) and 12 min (157 empty bands) on 4 vCPUs (AMD EPYC).", "Together these used 67 vCPU-minutes."]}}